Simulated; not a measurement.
{"formula": "Mn2FeGe", "space_group": "P4/mmm", "property": "relaxed structure and formation energy", "method": {"name": "r²SCAN", "program": "dft", "known_error": "On magnetic metals in our tests, it missed measured formation enthalpies by 0.08 eV per atom and volumes by 2% on average. Its competing phases and elements may have used one too. Put on one zero, their energies agreed within 0.13 meV per atom in nine of ten, but about one magnetic run in fifty ended in another state."}, "notes": ["A learned potential took the relaxation's first steps, and DFT finished it. No distortion of lower symmetry was looked for, except any that an order of spins or orbitals brings, so the crystal may be unstable against one.", "The hull is built from a list of measured and predicted phases of these elements, in the same method. Most of those were relaxed by a learned potential and then loosely by DFT, which in a few left the potential's cell as it was.", "In our tests the cohesive energies of 22 transition metals missed by 0.4 eV per atom on average, and a compound carries its elements' errors in proportion.", "The states at the Fermi level are averaged over about 0.1 eV.", "The formation energy is relative to antiferromagnetic δ-Mn (lower in r²SCAN than its usual form), ferromagnetic bcc Fe and diamond Ge.", "r²SCAN puts the magnetic metals Cr, Fe and Co too low in energy beside many of their compounds, so one that has been made can seem unstable, most of all where that element is among its competing phases. In our tests, the formation energies of CoSb, Co₂P, Zr₂Co, HfCo₂, FeGe, FeSi and Cr₃Si lay about 0.1 to 0.2 eV per atom above measured ones, but those of Pt's alloys with Cr or Fe (CrPt₃, FePt, FePt₃ and Fe₃Pt) lay about as far below.", "r²SCAN can give a metal moments that are too large, or that the real one lacks, and can choose the wrong order.", "r²SCAN's large moments on Mn made several metals' volumes over 5% too large in our tests."], "caution": "Some of these results are doubtful; see the notes after them.", "values": {"formation_energy_eV_per_atom": -0.112, "energy_above_hull_meV_per_atom": 28, "cohesive_energy_eV_per_atom": 3.86, "band_gap_eV": 0.0, "states_at_fermi_level_per_eV_per_atom": 0.59, "unenhanced_sommerfeld_coefficient_mJ_per_K2_per_mol_of_atoms": 1.39, "density_g_per_cm3": 7.53, "volume_Å3_per_atom": 13.14, "magnetic_order": "antiferromagnetic", "kind_of_order_is_decided_in_this_method": true, "net_moment_μB_per_formula_unit": 0.0, "dimensions_of_bonding": 3, "is_polar": false, "nearest_neighbours_Å": {"Mn–Fe": 2.62, "Mn–Ge": 2.62}, "neighbours": {"Mn": "4 Fe at 2.62 Å, 4 Ge at 2.62 Å and 4 Mn at 2.71 Å [cuboctahedron]", "Fe": "8 Mn at 2.62 Å and 4 Ge at 2.71 Å [cuboctahedron]", "Ge": "8 Mn at 2.62 Å and 4 Fe at 2.71 Å [cuboctahedron]"}, "shortest_distances_of_other_pairs_Å": {"Fe–Fe": 3.59, "Ge–Ge": 3.59}, "lowest_mixture_of_other_formulas": [{"formula": "Mn5Ge2", "space_group": "Ibam", "share_of_atoms": 0.636, "formation_energy_eV_per_atom": -0.169, "structure_is_from": "the Materials Project"}, {"formula": "Fe9Ge", "space_group": "C2/m", "share_of_atoms": 0.227, "formation_energy_eV_per_atom": -0.05, "structure_is_by_analogy": true}, {"formula": "MnFeGe", "space_group": "Pnma", "share_of_atoms": 0.136, "formation_energy_eV_per_atom": -0.157, "structure_is_by_analogy": true}], "energy_above_that_mixture_meV_per_atom": 28}, "structure": {"cell": {"a": 3.826, "c": 3.589}, "sites": [["Mn", "2e", 0, 0.5, 0.5], ["Fe", "1a", 0, 0, 0], ["Ge", "1c", 0.5, 0.5, 0]], "relaxed_in": "r²SCAN", "before_relaxation": {"source": "a calculated one from the Alexandria database", "space_group": "P4/mmm", "cell": {"a": 3.686, "c": 3.577}, "sites": [["Mn", "2e", 0, 0.5, 0.5], ["Fe", "1a", 0, 0, 0], ["Ge", "1c", 0.5, 0.5, 0]]}}, "notes_on_the_results": {"notes": ["Another structure of this formula, one built by analogy with a form of Co₂FeGe, in space group Fm-3m, lies 36 meV per atom above the crystal.", "In its magnetic order, a distortion strains the crystal by up to 1.4% and shifts atoms by up to 0.06 Å, which is averaged out in the structure that is given."]}, "run_times": {"relaxation_and_ground_state": ["The learned potential PET-OMat, first guess at the structure, which DFT may not use (4 atoms): 8 s on 4 vCPUs (Intel Xeon).", "r²SCAN single point, 23 runs (spin-polarised): from 6 s (4 atoms, 200 k-points) to 26 s (8 atoms, 432 k-points, light settings) on 4 vCPUs (AMD EPYC), summing to 4.6 min.", "r²SCAN single point, 3 runs (8 atoms, spin-polarised): from 7 s (432 k-points, light settings) to 17 s (880 k-points) on 16 vCPUs (AMD EPYC), summing to 34 s.", "r²SCAN relaxation, 2 runs (4 atoms, spin-polarised): 11 s (686 k-points, 4 steps) and 23 s (700 k-points, 9 steps) on 4 vCPUs (AMD EPYC).", "r²SCAN relaxation, 3 runs (spin-polarised): from 15 s (4 atoms, 4,056 k-points, 5 steps) to 19 s (8 atoms, 7×7×7 k-mesh, 9 steps) on 16 vCPUs (AMD EPYC), summing to 52 s.", "r²SCAN relaxation (8 atoms, 7×7×7 k-mesh, spin-polarised, 2 steps): 33 s on 16 vCPUs (AMD EPYC).", "r²SCAN single point with band energies (8 atoms, 880 k-points, bands at 342 k-points, spin-polarised): 28 s on 16 vCPUs (AMD EPYC).", "Together these used 60 vCPU-minutes."]}}